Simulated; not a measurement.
{"formula": "Sr2VMoO6", "space_group": "Pmmm", "property": "Bader charges", "method": {"name": "r²SCAN+U (U = 1 eV on V and 2.7 eV on Mo), with Bader's analysis of the density", "program": "our DFT code", "known_error": "In our tests on over 100 crystals, our DFT code's and VASP's mean charges of an element differed by 0.01 e in the median, and by about 0.3 e at most, in perchlorates, where our DFT code's match a calculation with all the electrons."}, "notes": ["Sites are numbered by element in the order of the structure's list, and are given only where an element's atoms differ by 0.05 e or more.", "A Bader charge is not an oxidation state: in a salt it's usually smaller, and in an alloy it also counts how the atoms share the space.", "Our own script averages the atoms' charges, and gives any maximum of the density on a bond between two like atoms of a non-metal or metalloid to those atoms.", "The remaining notes are on the crystal's structure and ground state.", "In r²SCAN+U, our DFT code puts Mo₂O₃, of which our lists have no measured sample, 0.2 eV per Mo below a mixture of Mo and MoO₂, with the metal at its fitted energy. VASP, whose U acts on other orbitals, puts it 0.1 eV above. So the energy of a reaction in which trivalent Mo changes its valence is unsure by a few tenths of an eV per Mo, which can bear on the energy above the hull.", "The gap in r²SCAN+U may be too narrow, but a U on Mo or W can also open a gap in a crystal that is really a metal.", "r²SCAN+U can choose the wrong magnetic order, or give one to a crystal that really has none."], "caution": "The crystal's structure or ground state is in some doubt; see the notes after the results.", "values": {"mean_charges_e": {"Sr": 1.64, "V": 2.11, "Mo": 2.47, "O": -1.31}, "charges_of_unlike_sites_e": {"V1": 2.19, "V2": 2.02, "Mo1": 2.57, "Mo2": 2.37, "O1": -1.34, "O2": -1.31, "O3": -1.32, "O4": -1.34, "O5": -1.28, "O6": -1.27, "O7": -1.32, "O8": -1.32}, "mean_basin_volumes_Å3": {"Sr": 15.8, "V": 7.1, "Mo": 9.4, "O": 12.4}}, "structure": {"cell": {"a": 3.966, "b": 7.803, "c": 7.911}, "sites": [["Sr", "4u", 0, 0.2441, 0.2472], ["V", "1b", 0.5, 0, 0], ["V", "1h", 0.5, 0.5, 0.5], ["Mo", "1d", 0.5, 0, 0.5], ["Mo", "1f", 0.5, 0.5, 0], ["O", "1a", 0, 0, 0], ["O", "1c", 0, 0, 0.5], ["O", "1e", 0, 0.5, 0], ["O", "1g", 0, 0.5, 0.5], ["O", "2o", 0.5, 0.2376, 0], ["O", "2p", 0.5, 0.2423, 0.5], ["O", "2s", 0.5, 0, 0.2485], ["O", "2t", 0.5, 0.5, 0.2495]], "relaxed_in": "r²SCAN+U (U = 1 eV on V and 2.7 eV on Mo)", "starting_structure": "a calculated one from the Materials Project"}, "ground_state": {"method": "r²SCAN+U", "program": "our DFT code", "energy_above_hull_meV_per_atom": 25, "magnetic_order": "antiferromagnetic"}, "notes_on_the_results": {"notes": ["The remaining notes are on the crystal's structure and ground state.", "Another structure of this formula, one built by analogy with a form of Sr₂MnMoO₆, in space group I4/m, lies 17 meV per atom below the crystal.", "The lowest calculated mixture of competing phases rests on the fitted energy of Mo, with which that metal's compounds are usually off by 0.1 eV for each of its atoms, and seldom by over 0.3. Alloys and other metal-rich compounds of Mo are left out in r²SCAN+U, and one of them might lower the mixture."]}, "run_times": {"this_property": ["Our DFT code, r²SCAN+U single point with Bader charges (40 atoms, 200 k-points, spin-polarised): 2.6 min on 16 vCPUs (AMD EPYC)."]}}